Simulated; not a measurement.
{"formula": "Bi12GeO20", "space_group": "I23", "property": "point defect", "of": {"defect": "Sn on Bi's site"}, "method": {"name": "HSE06 supercell at one k-point, with the atoms held where r²SCAN left them after a search in PBEsol, and corrected for its size", "program": "VASP 6.6.1, with our DFT code for the band gap and the permittivities, and pydefect 0.10.1 for the correction", "known_error": "Twenty donors' levels were 0.13 eV from measured ones on average, but the eight deeper than 0.1 eV were 0.3 off and the worst 1.2."}, "notes": ["Charges from +1 to −1 were calculated, in a supercell of 66 atoms whose images lie 10.2 Å apart. There, at one mean-value k-point, away from Γ, VASP relaxed seven defect structures with PBEsol, and then, with r²SCAN, the best at each charge that the defect held. A relaxation stops, often at its first step in the second functional, once it is predicted to gain under 4 meV more in the first or 8 meV in the second, and that gain is counted. One that runs out of steps may have up to 50 meV left. The size correction (after Kumagai and Oba) uses a static permittivity of 37.", "Only the nearest neighbours are listed, so longer bonds may be left out.", "In such a compound of Bi, HSE06's gap may be too wide as well as too narrow, and the levels' depths err with it.", "The remaining notes are on the crystal's structure and ground state.", "With spin–orbit coupling a gap in r²SCAN is usually too narrow, so it needn't be nearer the real one than the gap without."], "caution": "The crystal's structure or ground state is in some doubt; see the notes after the results.", "structure": {"cell": {"a": 10.191}, "sites": [["Bi", "24f", 0.0165, 0.1762, 0.6813], ["Ge", "2a", 0, 0, 0], ["O", "8c", 0.1004, 0.1004, 0.1004], ["O", "8c", 0.3049, 0.3049, 0.3049], ["O", "24f", 0.0127, 0.3663, 0.2514]], "relaxed_in": "r²SCAN", "starting_structure": "a measured one from the Crystallography Open Database"}, "values": {"host_band_gap_eV": 3.62, "stable_charges": [1, -1], "transition_levels": [{"charges": "+1/-1", "above_valence_band_eV": 2.11, "below_conduction_band_eV": 1.51}]}, "ground_state": {"method": "r²SCAN", "program": "our DFT code", "energy_above_hull_meV_per_atom": 0, "magnetic_order": "none"}, "notes_on_the_results": {"notes": ["VASP then ran HSE06 on three of the defect's structures and on the perfect cell, with the atoms held. Those are the states that were stable in r²SCAN or might become so, and the hybrid hasn't tested any other charge. The valence-band top is the perfect cell's highest level, moved by r²SCAN's step from its k-point to the true top, and the gap of 3.6 eV is HSE06's by our DFT code. These values leave out spin–orbit coupling, which narrows the ground state's gap by 0.32 eV.", "As the Fermi level rises through the gap, the defect's charge goes from +1 to −1. (+1/−1) lies 2.11 eV above the valence-band top and 1.51 eV below the conduction-band bottom. It takes more than one electron at once (negative U), and there the charge 0 lies 0.33 eV higher.", "Counting from the valence-band top, the study from r²SCAN's energies, in the same gap, has (+1/−1) at 2.06 eV.", "At a charge of −1, it has 3 O at 2.08 to 2.20 Å, where Bi had 3 O at 2.08 to 2.22 Å. At a charge of +1, it has 5 O at 1.97 to 2.15 Å, where Bi had 3 O at 2.08 to 2.22 Å, and lies 0.3 Å off the site, and one O atom has moved 0.9 Å towards the defect's site.", "The remaining notes are on the crystal's structure and ground state.", "The ground state's band edges weren't searched for again with spin–orbit coupling, so its gap with that may be too wide.", "Without spin–orbit coupling, a wide gap in r²SCAN of an oxide of Bi is typically within about 10% of the measured edge of absorption."]}, "run_times": {"this_property": ["Our DFT code, r²SCAN single point (33 atoms, 5×5×5 k-mesh): 55 s on 4 vCPUs (Intel Xeon 6975P-C).", "Our DFT code, HSE06 single point with band energies (33 atoms, 3×3×3 k-mesh, bands at 2 k-points): 2.7 min on 16 vCPUs (Intel Xeon).", "Our DFT code, r²SCAN single point with band energies (33 atoms, 32 k-points, bands at 4 k-points): 27 s on 4 vCPUs (AMD EPYC).", "Our DFT code, r²SCAN DFPT Γ-point phonons, permittivity and Born charges with their ground state (33 atoms, 3×3×3 k-mesh, further k-points of its own for the field's response): 2.0 min on 16 vCPUs (AMD EPYC).", "pydefect, finite-size charge corrections, 8 runs: 2 to 3 s each on 4 vCPUs (AMD EPYC), summing to 20 s.", "Its runs, timed or not, include those on the perfect crystal, and the semilocal search for the defect's structures."]}}